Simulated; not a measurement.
{"formula": "SrCaMg", "space_group": "P4/nmm", "property": "orbital make-up of the electronic states", "method": {"name": "r²SCAN, with Löwdin's projections of the states", "program": "our DFT code", "known_error": "In our tests on 61 crystals, our DFT code and VASP agreed within 0.05 eV on a centre and 1 point on a share nine times in ten, but another choice of orbitals often changes a share by 10 to 60% of itself, and typically moves a centre by 0.1 eV, or by 0.3 for an early metal's d and 0.7 for a metal's p."}, "notes": ["Our DFT code projects the states on free atoms' orbitals, made orthogonal by Löwdin's method, and our own script averages over energy, so counts and shares are approximate.", "Densities of states are of both spins, and are converged to about 5%, except beside narrow peaks and in dips. Those at the Fermi level are averaged over about 0.1 eV, so beside a steep edge they take in its tail.", "The rest of the states lies in shells that aren't named, such as most elements' outer s, or in no orbital, as between the atoms. Most metals' empty p shells aren't projected on, so their neighbours' counts and shares take in part of that weight.", "The empty d shells of Sr and Ca are projected on for the shares, and not for the counts.", "The d shells of Sr and Ca are wide enough to take in part of the neighbours' states, so their weight at the Fermi level can be too high."], "caution": "The crystal's structure or ground state is in some doubt; see the notes after the results.", "values": {"states_at_the_fermi_level_per_eV_per_atom": 1.02, "mean_states_per_eV_per_atom_in_ranges_from_the_fermi_level": {"−1.5 to 0 eV": 0.68, "−0.3 to 0 eV": 0.92, "0 to 0.3 eV": 1.01, "0 to 1.5 eV": 1.14}, "shares_at_the_fermi_level_percent": {"Sr 4d": 35, "Ca 3d": 26, "the rest": 39}, "states_at_the_fermi_level_per_eV_per_atom_of_its_element": {"Sr 4d": 1.08, "Ca 3d": 0.79}}, "structure": {"origin_choice": 2, "cell": {"a": 5.159, "c": 9.34}, "sites": [["Sr", "2c", 0.25, 0.25, 0.3557], ["Ca", "2a", 0.75, 0.25, 0], ["Mg", "2c", 0.25, 0.25, 0.751]], "relaxed_in": "r²SCAN", "starting_structure": "a calculated one from the Alexandria database"}, "ground_state": {"method": "r²SCAN", "program": "our DFT code", "energy_above_hull_meV_per_atom": 82, "magnetic_order": "none"}, "notes_on_the_results": {"notes": ["This analysis names no shell of its elements.", "Within 1.5 eV of the Fermi level the density of states, per eV and atom and averaged over about 0.1 eV, is highest (1.39) at +0.60 eV. Within 1.5 eV of the Fermi level it is lowest (0.38) at −1.10 eV.", "The remaining notes are on the crystal's structure and ground state.", "Another structure of this formula, one from Alexandria in space group I4mm, lies 41 meV per atom below the crystal."]}, "run_times": {"this_property": ["Our DFT code, r²SCAN single point with density of states (6 atoms, 196 k-points, 1,183-point k-mesh for the density of states): 49 s on 4 vCPUs (Intel Xeon)."]}}